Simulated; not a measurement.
{"formula": "Nb9Mo", "space_group": "P2_1/m", "property": "relaxed structure and formation energy", "method": {"name": "r²SCAN", "program": "dft", "known_error": "On alloys and other crystals with few anions or none in our tests, it missed measured formation enthalpies by 0.05 eV per atom and volumes by 1.5% on average. Its competing phases and elements may have used any of our builds. Put on one zero, their energies agreed within 0.13 meV per atom in nine of ten, but about one magnetic run in fifty ended in another state."}, "notes": ["A learned potential took the relaxation's first steps, and DFT finished it. No distortion of lower symmetry was looked for, except any that an order of spins or orbitals brings, so the crystal may be unstable against one.", "The hull is built from a list of measured and predicted phases of these elements, in the same method. Most of those were relaxed by a learned potential and then loosely by DFT, which in a few left the potential's cell as it was.", "In our tests the cohesive energies of 22 transition metals missed by 0.4 eV per atom on average, and a compound carries its elements' errors in proportion.", "The states at the Fermi level are averaged over about 0.1 eV.", "A label such as Nb1 counts that element's sites, in the structure's order.", "The formation energy is relative to bcc Nb and bcc Mo.", "Our list of phases has no other structure of this formula, so none was compared."], "values": {"formation_energy_eV_per_atom": -0.025, "energy_above_hull_meV_per_atom": 5, "cohesive_energy_eV_per_atom": 6.38, "band_gap_eV": 0.0, "states_at_fermi_level_per_eV_per_atom": 1.26, "unenhanced_sommerfeld_coefficient_mJ_per_K2_per_mol_of_atoms": 2.97, "density_g_per_cm3": 8.72, "volume_Å3_per_atom": 17.74, "magnetic_order": "none", "dimensions_of_bonding": 3, "is_polar": false, "nearest_neighbours_Å": {"Nb–Mo": 2.77, "Nb–Nb": 2.81}, "neighbours": {"Nb1 and Nb8": "13 Nb (8 at 2.81 to 2.89 and 5 at 3.27 to 3.29 Å) and 1 Mo at 3.31 Å", "Nb2 and Nb5": "1 Mo at 2.77 to 2.81 Å and 13 Nb at 2.81 to 3.37 Å", "Nb3": "14 Nb at 2.83 to 3.29 Å", "Nb4 and Nb7": "3 Mo at 2.77 to 2.81 Å and 11 Nb at 2.84 to 3.35 Å", "Nb6": "12 Nb (8 at 2.81 to 2.92 and 4 at 3.27 to 3.28 Å) and 2 Mo at 3.30 Å", "Nb9": "14 Nb (8 at 2.81 to 2.87 and 6 at 3.30 to 3.35 Å)", "Mo": "12 Nb (8 at 2.77 to 2.81 and 4 at 3.30 to 3.31 Å) and 2 Mo at 3.28 Å"}, "lowest_mixture_of_other_formulas": [{"formula": "Nb", "share_of_atoms": 0.7}, {"formula": "Nb2Mo", "space_group": "I4/mmm", "share_of_atoms": 0.3, "formation_energy_eV_per_atom": -0.1, "structure_is_from": "Alexandria"}], "energy_above_that_mixture_meV_per_atom": 5}, "measured": ["Measured on Nb0.9Mo0.1 (alloy, bcc, Im-3m): Sommerfeld coefficient 5.76 mJ/(K²·mol of atoms)."], "structure": {"cell": {"a": 8.002, "b": 4.638, "c": 9.911, "beta": 105.29}, "sites": [["Nb", "2e", 0.0475, 0.25, 0.3987], ["Nb", "2e", 0.1544, 0.25, 0.6956], ["Nb", "2e", 0.2511, 0.25, 0.0022], ["Nb", "2e", 0.3559, 0.25, 0.3077], ["Nb", "2e", 0.5484, 0.25, 0.8928], ["Nb", "2e", 0.6502, 0.25, 0.198], ["Nb", "2e", 0.7424, 0.25, 0.5008], ["Nb", "2e", 0.8524, 0.25, 0.8009], ["Nb", "2e", 0.9498, 0.25, 0.1013], ["Mo", "2e", 0.4496, 0.25, 0.5994]], "relaxed_in": "r²SCAN", "before_relaxation": {"source": "a guess, made by putting other elements into another crystal's structure, and relaxing or resizing it with learned potentials", "space_group": "P2_1/m", "cell": {"a": 8.115, "b": 4.659, "c": 9.886, "beta": 105.61}, "sites": [["Nb", "2e", 0.0483, 0.25, 0.3989], ["Nb", "2e", 0.1551, 0.25, 0.6951], ["Nb", "2e", 0.251, 0.25, 0.0002], ["Nb", "2e", 0.3572, 0.25, 0.3084], ["Nb", "2e", 0.5487, 0.25, 0.8932], ["Nb", "2e", 0.6498, 0.25, 0.2005], ["Nb", "2e", 0.7394, 0.25, 0.5001], ["Nb", "2e", 0.851, 0.25, 0.8], ["Nb", "2e", 0.9501, 0.25, 0.1012], ["Mo", "2e", 0.4504, 0.25, 0.5987]]}}, "notes_on_the_results": {"notes": ["The relaxed crystal is itself among the listed phases, one built by analogy with a form of Ta₆Nb₃Mo.", "No lower state came from starting with parallel or opposed spins."]}, "run_times": {"relaxation_and_ground_state": ["The learned potential PET-MAD, first guess at the structure, which DFT may not use (20 atoms): 12 s on 4 vCPUs (AMD EPYC).", "r²SCAN single point (20 atoms, 32 k-points, spin-polarised): 28 s on 4 vCPUs (AMD EPYC).", "r²SCAN single point, 23 runs (20 atoms): from 8 s (96 k-points, light settings) to 45 s (96 k-points, spin-polarised, light settings) on 16 vCPUs, summing to 8.2 min.", "r²SCAN relaxation, 2 runs (20 atoms): 31 s (120 k-points, 7 steps) and 55 s (240 k-points, 8 steps) on 16 vCPUs (AMD EPYC).", "r²SCAN single point with band energies (20 atoms, 120 k-points, bands at 193 k-points): 27 s on 16 vCPUs (AMD EPYC).", "Together these used 2.7 vCPU-hours."]}}